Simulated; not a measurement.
{"formula": "La3CeO4Cl4", "space_group": "Pmm2", "property": "relaxed structure and formation energy", "method": {"name": "r²SCAN+U (U = 1 eV on Ce)", "program": "dft", "known_error": "On oxides and halides of Ce and uranium in our tests, it missed measured formation enthalpies by 0.04 eV per atom on average."}, "notes": ["A learned potential took the relaxation's first steps, and DFT finished it. No distortion of lower symmetry was looked for, except any that an order of spins or orbitals brings, so the crystal may be unstable against one.", "The hull is built from a list of measured and predicted phases of these elements, in the same method. Most of those were relaxed by a learned potential and then loosely by DFT, which in a few left the potential's cell as it was.", "The energies of the metals with a U, and of O₂, F₂ and Cl₂, each have a shift that is fitted to measured formation enthalpies.", "A label such as La1 counts that element's sites, in the structure's order.", "The formation energy is relative to double hcp La, Ce's fitted energy, O₂'s fitted energy and Cl₂'s fitted energy.", "The electrons with a U may settle in several states, and this is the lowest that a search found in this cell. The moment on Ce is the spin alone, without the orbital moment, which opposes the spin and is usually larger.", "In our tests on UO₂, CeO₂ and CeF₃, the gap in r²SCAN+U was about 1 to 3 eV too narrow (against the measured gaps in Chen and Kaltsoyannis, J. Phys. Chem. C 126, 11426, 2022; Lukens et al., Chemical Science, 2023; and Itoh et al., Journal of Luminescence, 2009).", "r²SCAN+U can choose the wrong magnetic order, or give one to a crystal that really has none."], "caution": "Some of these results are doubtful; see the notes after them.", "values": {"formation_energy_eV_per_atom": -3.542, "energy_above_hull_meV_per_atom": 0, "band_gap_eV": 1.62, "gap_is_direct": false, "least_direct_gap_eV": 1.64, "density_g_per_cm3": 5.41, "volume_Å3_per_atom": 19.52, "magnetic_order": "ferromagnetic", "kind_of_order_is_decided_in_this_method": false, "net_moment_μB_per_formula_unit": 1.0, "dimensions_of_bonding": 3, "is_polar": true, "nearest_neighbours_Å": {"Ce–O": 2.36, "La–O": 2.39, "La–Cl": 3.17, "Ce–Cl": 3.18}, "neighbours": {"La1 and La2": "4 O at 2.39 to 2.40 Å and 5 Cl at 3.17 to 3.20 Å [1 more Cl at 3.76 to 3.77 Å]", "Ce": "4 O (2 at 2.36 and 2 at 2.37 Å) and 5 Cl (1 at 3.18 and 4 at 3.20 Å) [1 more Cl at 3.75 Å]", "O1": "4 La at 2.39 Å", "O2": "2 Ce at 2.37 Å and 2 La at 2.39 Å", "O3": "1 Ce at 2.36 Å and 3 La (2 at 2.39 and 1 at 2.40 Å)", "Cl1": "5 La (1 at 3.17 and 4 at 3.20 Å)", "Cl2": "1 Ce at 3.18 Å and 4 La at 3.20 Å", "Cl3": "3 La (1 at 3.17 and 2 at 3.20 Å) and 2 Ce at 3.20 Å"}, "shortest_distances_of_other_pairs_Å": {"La–Ce": 3.77, "La–La": 3.79}, "lowest_mixture_of_other_formulas": [{"formula": "LaOCl", "space_group": "P4/nmm", "share_of_atoms": 0.5, "formation_energy_eV_per_atom": -3.552, "structure_is_from": "the Materials Project"}, {"formula": "LaCeO2Cl2", "space_group": "P4mm", "share_of_atoms": 0.5, "formation_energy_eV_per_atom": -3.532, "structure_is_from": "OQMD"}], "energy_above_that_mixture_meV_per_atom": 0}, "structure": {"cell": {"a": 4.111, "b": 8.211, "c": 6.937}, "sites": [["La", "1a", 0, 0, 0], ["La", "2h", 0.5, 0.2506, 0.3501], ["Ce", "1b", 0, 0.5, 0.0034], ["O", "1c", 0.5, 0, 0.1753], ["O", "1d", 0.5, 0.5, 0.1728], ["O", "2g", 0, 0.2517, 0.175], ["Cl", "1a", 0, 0, 0.5432], ["Cl", "1b", 0, 0.5, 0.5446], ["Cl", "2h", 0.5, 0.2507, 0.8074]], "relaxed_in": "r²SCAN+U (U = 1 eV on Ce)", "before_relaxation": {"source": "a guess, made by putting other elements into another crystal's structure, and relaxing or resizing it with learned potentials", "space_group": "Pmm2", "cell": {"a": 4.107, "b": 8.219, "c": 6.964}, "sites": [["La", "1a", 0, 0, 0], ["La", "2h", 0.5, 0.2498, 0.3494], ["Ce", "1b", 0, 0.5, 0.0071], ["O", "1c", 0.5, 0, 0.1747], ["O", "1d", 0.5, 0.5, 0.173], ["O", "2g", 0, 0.2523, 0.1738], ["Cl", "1a", 0, 0, 0.5406], ["Cl", "1b", 0, 0.5, 0.5435], ["Cl", "2h", 0.5, 0.2502, 0.8077]]}}, "notes_on_the_results": {"notes": ["The lowest orders that were compared lie within 1 meV per magnetic atom of each other, so in this method the crystal would order only below about 10 K, if at all, unless other pairs of spins couple more strongly.", "Through its 4 O and 5 Cl, La1 shares faces with 2 La and 2 Ce, edges with 8 La, and corners with 4 Ce. Through its 4 O and 5 Cl, La2 shares faces with 4 La, edges with 4 La and 4 Ce, and corners with 4 La. Through its 4 O and 5 Cl, Ce shares faces with 2 La and 2 Ce, edges with 8 La, and corners with 4 La.", "Another structure of this formula, one from our own calculations in space group P4mm, is level with the crystal, and has nearly the same volume.", "The relaxed crystal is itself among the listed phases, one built by analogy with a form of La₃GdO₄Cl₄.", "The magnetic order is undecided, since the lowest states are too close to rank with confidence.", "The gap depends on the order: in r²SCAN+U and on the same k-points, another state, with opposed spins and no net moment, has a gap that is 0.14 eV wider.", "Occupations of the f shells' natural orbitals, out of 1 for each spin, with U = 1 eV on Ce: Ce, majority 0.99, 0.03, 0.02 × 3, 0.01 × 2 and minority 0.02 × 3, 0.01 × 4.", "The band gap is indirect, from the zone-boundary point k = (0, 0, 0.5) to Γ. Both edges of the gap belong to the majority spin. The least direct gap within one spin lies at Γ. Here k is in the reciprocal axes of the conventional cell."]}, "run_times": {"relaxation_and_ground_state": ["The learned potential PET-MAD, first guess at the structure, which DFT may not use (12 atoms): 17 s on 4 vCPUs (AMD EPYC).", "r²SCAN+U single point, 16 runs: from 16 s (12 atoms, 24 k-points, spin-polarised, light settings) to 2.6 min (12 atoms, 168 k-points, spin-polarised) on 4 vCPUs (Intel Xeon), summing to 16 min.", "r²SCAN+U single point, 2 runs (spin-polarised): 48 s (12 atoms, 192 k-points) and 64 s (24 atoms, 96 k-points) on 16 vCPUs (Intel Xeon).", "r²SCAN+U search for the lowest filling of the orbitals, 2 runs (12 atoms, spin-polarised, light settings): 19 s (18 k-points) and 31 s (12 k-points) on 4 vCPUs (Intel Xeon).", "r²SCAN+U relaxation (12 atoms, 54 k-points, spin-polarised, 8 steps): 82 s on 16 vCPUs (Intel Xeon).", "r²SCAN+U single point with band energies, 2 runs (12 atoms, 192 k-points, spin-polarised): 51 s (bands at 20 k-points) and 83 s (bands at 90 k-points) on 16 vCPUs (Intel Xeon).", "Together these used 2.6 vCPU-hours."]}}